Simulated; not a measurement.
{"formula": "EuBr2", "space_group": "P4/n", "property": "lattice thermal conductivity", "of": {"temperature_K": 300}, "method": {"name": "the phonons' Boltzmann equation with three-phonon, four-phonon and isotope scattering but none by spins, and wave-like tunnelling between branches, on forces from r²SCAN+rVV10", "program": "The DFT code, phono3py 4.13 and FourPhonon 1.3, with our own scripts for the force constants", "known_error": "In our test of r²SCAN near 300 K on 7 crystals with such strongly damped phonons, it was typically a factor of 1.4 from the measured value, and mostly too low. None of those was a metal or a magnet, or held hydrogen."}, "notes": ["The conductivity is a mean over directions, for the perfect lattice as it is at 0 K, whether or not that survives to this temperature.", "The force constants were fitted to the forces in 48 randomly displaced supercells, with Born charges found by perturbation theory with PBEsol+U, on the crystal as relaxed in that, with a U of 8.8 eV on Eu.", "The forces are those of the ferromagnetic state that was calculated, at 0 K. Heat that the spins carry is left out, and so is their scattering of phonons. That scattering would lower the lattice's part, above all where the spins are disordered. In our test at 300 K, MnF₂, MnO and MnTe, and NiO and Fe₂O₃ with a U, came out at 0.7 to 1.4 times their measured conductivities, but Cr₂O₃ at 3.4 times.", "The strongest bonds set the cubic forces' share, which says little of a loosely held atom.", "The carriers' medians are weighted by the heat that each mode carries, and that of the free path needn't be the product of the other two. These medians follow whichever modes still carry the heat, so more scattering can raise them.", "Branches are counted from the lowest at each wavevector.", "The phonons' mesh has 175 wavevectors, and a listed mode's share of the heat is that of all its equivalent wavevectors together. The modes nearest Γ also stand for the longer waves that the mesh misses, so their shares, and those of the lowest frequencies, depend on the mesh.", "Tunnelling between branches is in the conductivity, and is left out of the shares of the heat and of the medians.", "An element's sites are numbered in the order in which the structure lists them.", "The heat capacity and the diffusivity too are the vibrations' alone.", "Wavevectors q are in the reciprocal axes of the conventional cell.", "The remaining notes are on the crystal's structure and ground state.", "r²SCAN can make the volume of a compound of divalent Eu 5% too small.", "Going by its formulas, the lowest mixture of competing phases holds more trivalent Eu than the crystal does. r²SCAN binds that ion too weakly, and so puts the crystal too low against that mixture, by up to about 40 meV per atom.", "r²SCAN puts europium's filled 4f states too high, so the real gap may be much wider than r²SCAN's.", "r²SCAN+rVV10 can choose the wrong magnetic order, or give one to a crystal that really has none."], "caution": "Some of these results are doubtful; see the notes after them.", "structure": {"origin_choice": 2, "cell": {"a": 11.449, "c": 6.991}, "sites": [["Eu", "2c", 0.25, 0.25, 0.1365], ["Eu", "8g", 0.0896, 0.5993, 0.2494], ["Br", "2a", 0.25, 0.75, 0], ["Br", "2b", 0.25, 0.75, 0.5], ["Br", "8g", 0.0392, 0.3415, 0.3723], ["Br", "8g", 0.0417, 0.1618, 0.8896]], "relaxed_in": "r²SCAN+rVV10", "starting_structure": "a calculated one from the Materials Project"}, "values": {"conductivity_W_per_m_K": 0.55, "conductivity_by_axis_W_per_m_K": {"a": 0.57, "b": 0.57, "c": 0.5}, "isotopically_pure_conductivity_W_per_m_K": 0.55, "conductivity_in_100_nm_grains_W_per_m_K": 0.5, "conductivity_by_axis_within_one_100_nm_grain_W_per_m_K": {"a": 0.53, "b": 0.53, "c": 0.45}, "frequency_below_which_heat_is_carried_in_100_nm_grains_cm-1": {"50%": 25, "90%": 112}, "percent_of_heat_by_the_lowest_three_branches_in_100_nm_grains": 62, "lattice_thermal_diffusivity_mm2_per_s": 0.41, "isochoric_heat_capacity_MJ_per_m3_K": 1.33, "heat_carriers": {"median_free_path_nm": 9.1, "median_speed_km_per_s": 1.4, "median_lifetime_ps": 5.8, "percent_of_heat_capacity_that_carries_half_the_heat": 0.71}, "frequency_below_which_heat_is_carried_cm-1": {"50%": 23, "90%": 106}, "percent_of_heat_by_frequency_cm-1": {"0 to 20": 41, "20 to 40": 31, "40 to 60": 9, "60 to 80": 5, "80 to 100": 3, "100 to 120": 4, "120 to 140": 3, "over 140": 4}, "percent_of_heat_by_branch": {"1": 23, "2": 27, "3": 17, "4": 3, "5": 1, "6": 1, "7 to 90": 29}, "modes_that_carry_the_most_heat": [{"branch": 2, "at": "q = (1/5, 0, 1/7)", "equivalent_wavevectors": 8, "frequency_cm-1": 15, "speed_km_per_s": 1.6, "lifetime_ps": 23, "percent_of_heat": 6.4}, {"branch": 3, "at": "q = (1/5, 0, 0)", "equivalent_wavevectors": 4, "frequency_cm-1": 19, "speed_km_per_s": 3.1, "lifetime_ps": 11, "percent_of_heat": 5.8}, {"branch": 1, "at": "q = (1/5, 0, 0)", "equivalent_wavevectors": 4, "frequency_cm-1": 9, "speed_km_per_s": 1.6, "lifetime_ps": 31, "percent_of_heat": 4.5}, {"branch": 3, "at": "q = (0, 0, 1/7)", "equivalent_wavevectors": 2, "frequency_cm-1": 18, "speed_km_per_s": 2.4, "lifetime_ps": 17, "percent_of_heat": 3.5}, {"branch": 1, "at": "q = (1/5, 1/5, 1/7)", "equivalent_wavevectors": 8, "frequency_cm-1": 17, "speed_km_per_s": 1.5, "lifetime_ps": 14, "percent_of_heat": 3.0}, {"branch": 2, "at": "q = (1/5, 1/5, 1/7)", "equivalent_wavevectors": 8, "frequency_cm-1": 18, "speed_km_per_s": 1.6, "lifetime_ps": 11, "percent_of_heat": 2.8}, {"branch": 1, "at": "q = (1/5, 0, 1/7)", "equivalent_wavevectors": 8, "frequency_cm-1": 14, "speed_km_per_s": 1.6, "lifetime_ps": 10, "percent_of_heat": 2.8}, {"branch": 3, "at": "q = (1/5, 0, 1/7)", "equivalent_wavevectors": 8, "frequency_cm-1": 25, "speed_km_per_s": 2.5, "lifetime_ps": 4.1, "percent_of_heat": 2.8}], "heat_capacity_weighted_anharmonic_linewidth_percent_of_frequency": 4.7, "cubic_forces_at_classical_thermal_displacements_percent_of_harmonic": 22, "four_phonon_percent_of_heat_carrying_phonons_scattering": 11, "tunnelling_percent_of_conductivity": 44}, "ground_state": {"method": "r²SCAN+rVV10", "program": "dft", "energy_above_hull_meV_per_atom": 0, "magnetic_order": "ferromagnetic"}, "notes_on_the_results": {"notes": ["The conductivity would be 8% higher without four-phonon scattering, and unchanged in the relaxation-time approximation.", "Our own correction for the longest sound waves, which phono3py's mesh samples poorly, gives 9% of the conductivity.", "The grains' walls are taken to scatter every phonon. The conductivity in grains includes 0.24 W/(m K) of tunnelling, which was calculated again with the walls' scattering added to the modes' widths. The values by axis within one grain include tunnelling.", "Tunnelling isn't calculated again for the mean values without four-phonon scattering and with one isotope of each element, but is held at 0.24 W/(m K).", "By the fitted force constants, the lowest optical mode at Γ is 39 cm⁻¹, with 64% of its kinetic energy on Eu (64% on Eu2) and 36% on Br (14% on Br3); and the lowest mode of the waves that double the cell, at X, is 22 cm⁻¹, moving the atoms mostly along c, with 50% of its kinetic energy on Eu (40% on Eu2 and 11% on Eu1) and 50% on Br (21% on Br4 and 19% on Br3). Under 40 cm⁻¹ the fit can be off by tens of cm⁻¹, and can hide a weak instability. A mode can be low because its atoms are heavy, so these shares needn't show which atom is held most loosely.", "At 300 K its phonons are strongly damped. Heat then also shifts their frequencies, which is left out, and can change the value by a third or more.", "A separate calculation of its harmonic spectrum, by frozen waves, found no imaginary mode at its own wavevectors."]}, "run_times": {"this_property": ["Drawing of randomly displaced supercells: 2 s on 4 vCPUs (AMD EPYC).", "r²SCAN+rVV10 single point, 52 runs (spin-polarised): from 30 s (120 atoms, 1 k-point) to 7.3 min (150 atoms, 2×2×2 k-mesh) on 16 vCPUs (AMD EPYC), summing to 99 min.", "PBEsol+U single point (30 atoms, 12 k-points, spin-polarised): 48 s on 4 vCPUs (AMD EPYC).", "PBEsol+U single point (30 atoms, 54 k-points, spin-polarised): 24 s on 16 vCPUs (AMD EPYC).", "PBEsol+U relaxation (30 atoms, 12 k-points, spin-polarised, 5 steps): 26 s on 16 vCPUs (AMD EPYC).", "PBEsol+U single point with band energies, 2 runs (30 atoms, 54 k-points, spin-polarised): 37 s (bands at 10 k-points) and 65 s (bands at 34 k-points) on 16 vCPUs (AMD EPYC).", "PBEsol+U DFPT permittivity and Born charges with their ground state (30 atoms, 12 k-points, further k-points of its own for the field's response, spin-polarised): 1.9 min on 16 vCPUs (AMD EPYC).", "phono3py and FourPhonon, phonon Boltzmann transport with three-phonon scattering and randomly sampled four-phonon processes, after a fit of force constants to given forces (30 atoms, 175 three-phonon q-points): 5.9 min on 16 vCPUs (AMD EPYC).", "Together these used 29 vCPU-hours."]}}